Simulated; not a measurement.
{"formula": "La5YP6", "space_group": "C2/m", "property": "electric field gradients and quadrupole couplings", "method": {"name": "r²SCAN+rVV10", "program": "dft", "known_error": "In our tests on 74 crystals, 83 quadrupole couplings of various elements lay typically 10% from the measured ones, and within 25% four times in five, though small ones can be far off."}, "notes": ["The gradients are for atoms at rest. Vzz is the tensor's principal value of largest size. A coupling is the size of eQVzz/h, for the isotope's tabulated quadrupole moment Q (Stone, IAEA, INDC(NDS)-0833, 2021). A site's number counts its element's sites in the structure's order."], "caution": "Some of these results are doubtful; see the notes after them.", "values": {"sites": {"La1": {"Vzz_1e21_V_per_m2": 3.67, "asymmetry": 0.14, "Vzz_axis": "towards a neighbouring P", "isotope": "139La", "quadrupole_coupling_size_MHz": 18.3, "highest_NQR_line_MHz": 3.91}, "La2": {"Vzz_1e21_V_per_m2": -1.82, "asymmetry": 0.05, "Vzz_axis": "towards a neighbouring P", "isotope": "139La", "quadrupole_coupling_size_MHz": 9.04, "highest_NQR_line_MHz": 1.94}, "La3": {"Vzz_1e21_V_per_m2": 0.24, "asymmetry": 0.06, "Vzz_axis": "at 53° to its shortest bond (to P)", "isotope": "139La", "quadrupole_coupling_size_MHz": 1.19, "highest_NQR_line_MHz": 0.254}, "Y": {"Vzz_1e21_V_per_m2": -0.06, "asymmetry": 0.02}, "P1": {"Vzz_1e21_V_per_m2": 0.97, "asymmetry": 0.23}, "P2": {"Vzz_1e21_V_per_m2": 0.94, "asymmetry": 0.12}}}, "structure": {"cell": {"a": 7.336, "b": 12.705, "c": 7.335, "beta": 109.48}, "sites": [["La", "2a", 0, 0, 0], ["La", "4g", 0, 0.3326, 0], ["La", "4h", 0, 0.1664, 0.5], ["Y", "2d", 0, 0.5, 0.5], ["P", "4i", 0.2566, 0, 0.7458], ["P", "8j", 0.2445, 0.3372, 0.7452]], "relaxed_in": "r²SCAN+rVV10", "starting_structure": "a calculated one from the Alexandria database"}, "ground_state": {"method": "r²SCAN+rVV10", "program": "dft", "energy_above_hull_meV_per_atom": 15, "magnetic_order": "none"}, "notes_on_the_results": {"notes": ["At Y, P1 and P2, a coarser mesh of k-points may change the gradient by up to a quarter, or by 0.04 × 10²¹ V/m² where it is small.", "The remaining notes are on the crystal's structure and ground state.", "The ground state's bands, in r²SCAN+rVV10, touch or overlap only slightly, and that functional can close a real gap."]}, "run_times": {"this_property": ["r²SCAN+rVV10 single point with electric field gradients, 2 runs (12 atoms): 12 s (576 k-points) and 16 s (288 k-points) on 16 vCPUs (AMD EPYC)."]}}